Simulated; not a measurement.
{"formula": "LaY2Te3", "space_group": "Immm", "property": "orbital make-up of the electronic states", "method": {"name": "r²SCAN+rVV10, with Löwdin's projections of the states", "program": "our DFT code", "known_error": "In our tests on 61 crystals, our DFT code and VASP agreed within 0.05 eV on a centre and 1 point on a share nine times in ten, but another choice of orbitals often changes a share by 10 to 60% of itself, and typically moves a centre by 0.1 eV, or by 0.3 for an early metal's d and 0.7 for a metal's p."}, "notes": ["Our DFT code projects the states on free atoms' orbitals, made orthogonal by Löwdin's method, and our own script averages over energy, so counts and shares are approximate.", "A shell's centre is the mean energy of the middle 80% of its filled states, over all its element's atoms, and its marks are the means around their 10% and 90% points. Its count includes its share of the bonds, so a formally empty shell has one too.", "Energies are from the Fermi level, and states are counted down to −12 eV, or −17 for La 5d, Y 4d, Te 5s and Te 5p. A shell may have gaps between its marks, so its centre is a mean and needn't be a level. Weight in a distant band can pull a mark far out, and the centre too.", "Densities of states are of both spins, and are converged to about 5%, except beside narrow peaks and in dips. Those at the Fermi level are averaged over about 0.1 eV, so beside a steep edge they take in its tail.", "The rest of the states lies in shells that aren't named, such as most elements' outer s, or in no orbital, as between the atoms. Most metals' empty p shells aren't projected on, so their neighbours' counts and shares take in part of that weight.", "The d shells of La and Y are wide enough to take in part of the neighbours' states, so their weight in the filled states and at the Fermi level can be too high.", "The f shell of La is empty in the free atom, so its count is mixed in from other states, and its weight in the filled states and at the Fermi level depends much on the projection.", "These states are calculated without spin–orbit coupling, which would split Te 5p."], "caution": "The crystal's structure or ground state is in some doubt; see the notes after the results.", "structure": {"cell": {"a": 4.401, "b": 6.25, "c": 13.319}, "sites": [["La", "2a", 0, 0, 0], ["Y", "4i", 0, 0, 0.343], ["Te", "2d", 0.5, 0, 0.5], ["Te", "4j", 0.5, 0, 0.1786]], "relaxed_in": "r²SCAN+rVV10", "starting_structure": "a calculated one from the Alexandria database"}, "values": {"filled_shells": {"La 5d": {"electrons_per_atom": 2.3, "centre_eV": null, "lower_mark_eV": null, "upper_mark_eV": -0.2}, "La 4f": {"electrons_per_atom": 0.2, "centre_eV": -2.0, "lower_mark_eV": -4.6, "upper_mark_eV": -0.1}, "Y 4d": {"electrons_per_atom": 2.2, "centre_eV": null, "lower_mark_eV": null, "upper_mark_eV": -0.3}, "Te 5s": {"electrons_per_atom": 1.6, "centre_eV": -12.69, "lower_mark_eV": -13.1, "upper_mark_eV": -12.4}, "Te 5p": {"electrons_per_atom": 4.4, "centre_eV": -4.41, "lower_mark_eV": -5.6, "upper_mark_eV": -3.4}}, "states_at_the_fermi_level_per_eV_per_atom": 0.6, "mean_states_per_eV_per_atom_in_ranges_from_the_fermi_level": {"−1.5 to 0 eV": 0.32, "−0.3 to 0 eV": 0.54, "0 to 0.3 eV": 0.69, "0 to 1.5 eV": 1.38}, "shares_at_the_fermi_level_percent": {"Y 4d": 49, "La 5d": 30, "Te 5p": 6, "La 4f": 6, "Te 5s": 1, "the rest": 8}, "states_at_the_fermi_level_per_eV_per_atom_of_its_element": {"La 5d": 1.08, "La 4f": 0.23, "Y 4d": 0.88, "Te 5s": 0.009, "Te 5p": 0.077}}, "ground_state": {"method": "r²SCAN+rVV10", "program": "our DFT code", "energy_above_hull_meV_per_atom": 31, "magnetic_order": "none"}, "notes_on_the_results": {"notes": ["Part of La 5d lies far down, among the s bands, which pull its lower mark down to −9.0 eV, and can pull its centre too, which comes out at −3.16 eV, so neither is given as a value.", "Part of Y 4d lies far down, among the s bands, which pull its lower mark down to −8.9 eV, and can pull its centre too, which comes out at −3.23 eV, so neither is given as a value.", "Within 1.5 eV of the Fermi level the density of states, per eV and atom and averaged over about 0.1 eV, is highest (4.41) at the upper end of that range. Within 1.5 eV of the Fermi level it is lowest (0.099) at the lower end of that range.", "The remaining notes are on the crystal's structure and ground state.", "Another structure of this formula, one from OQMD in space group P-3m1, lies 11 meV per atom below the crystal."]}, "run_times": {"this_property": ["Our DFT code, r²SCAN+rVV10 single point with density of states (6 atoms, 9×9×9 k-mesh, 16×16×16 k-mesh for the density of states): 53 s on 16 vCPUs (Intel Xeon)."]}}